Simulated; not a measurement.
{"formula": "Sc2Hf2N3", "space_group": "C2/m", "property": "electric field gradients and quadrupole couplings", "method": {"name": "r²SCAN", "program": "dft", "known_error": "In our tests on 74 crystals, 83 quadrupole couplings of various elements lay typically 10% from the measured ones, and within 25% four times in five, though small ones can be far off."}, "notes": ["The gradients are for atoms at rest. Vzz is the tensor's principal value of largest size. A coupling is the size of eQVzz/h, for the isotope's tabulated quadrupole moment Q (Stone, IAEA, INDC(NDS)-0833, 2021). A site's number counts its element's sites in the structure's order.", "Spin–orbit coupling is left out, which can move the gradients at and beside Hf. In our tests it moved some heavy elements' by next to nothing, and Bi's in Bi₂Se₃ by over half."], "caution": "Some of these results are doubtful; see the notes after them.", "structure": {"cell": {"a": 10.665, "b": 3.219, "c": 5.502, "beta": 101.82}, "sites": [["Sc", "4i", 0.3743, 0, 0.1246], ["Hf", "4i", 0.1327, 0, 0.3621], ["N", "2a", 0, 0, 0], ["N", "4i", 0.2503, 0, 0.7507]], "relaxed_in": "r²SCAN", "starting_structure": "a calculated one from the Alexandria database"}, "values": {"sites": {"Sc": {"Vzz_1e21_V_per_m2": 0.68, "asymmetry": 0.67, "Vzz_axis": "towards a neighbouring N", "isotope": "45Sc", "quadrupole_coupling_size_MHz": 3.64, "highest_NQR_line_MHz": 0.743}, "Hf": {"Vzz_1e21_V_per_m2": -17.0, "asymmetry": 0.01, "isotope": "177Hf", "quadrupole_coupling_size_MHz": 1385, "highest_NQR_line_MHz": 297}, "N1": {"Vzz_1e21_V_per_m2": -1.42, "asymmetry": 0.14, "isotope": "14N", "quadrupole_coupling_size_MHz": 0.704, "highest_NQR_line_MHz": 0.552}, "N2": {"Vzz_1e21_V_per_m2": -0.54, "asymmetry": 0.2, "isotope": "14N", "quadrupole_coupling_size_MHz": 0.267, "highest_NQR_line_MHz": 0.214}}}, "ground_state": {"method": "r²SCAN", "program": "dft", "energy_above_hull_meV_per_atom": 90, "magnetic_order": "none"}, "notes_on_the_results": {"notes": ["At Hf, N1 and N2, a coarser mesh of k-points may change the gradient by up to a quarter, or by 0.04 × 10²¹ V/m² where it is small.", "The remaining notes are on the crystal's structure and ground state.", "Another structure of this formula, one from Alexandria in space group C2/m too but with its atoms arranged differently, lies 20 meV per atom below the crystal."]}, "run_times": {"this_property": ["r²SCAN single point with electric field gradients, 2 runs (7 atoms): 15 s (2,000 k-points) and 19 s (4,320 k-points) on 16 vCPUs (AMD EPYC)."]}}